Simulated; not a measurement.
{"formula": "Ca2ZnMoN4", "space_group": "Pmn2_1", "property": "infrared spectrum", "method": {"name": "r²SCAN, from the harmonic vibrations at Γ and the Born charges", "program": "dft", "known_error": "In our tests of r²SCAN on 200 measured infrared and Raman lines of 41 crystals, half of the frequencies were within 1.6% and nine in ten within 7%, soft ones worst, but no intensity was compared with a measurement."}, "notes": ["By symmetry, the optical modes are 10A2, seen in Raman spectra alone; and 13A1 + 9B1 + 13B2, seen in both Raman and infrared spectra.", "Only a few kinds of bond are examined in naming a mode's motion, so it may also stretch others.", "The lines are at their harmonic, transverse frequencies. Stability away from Γ wasn't calculated. Intensities are areas, averaged over directions and for a mole of the formula as it's written. A relative one has the largest as 100, and is null where symmetry forbids the line. Brackets give the direction of the field that is absorbed. Only the main shares of the kinetic energy are given.", "The remaining notes are on the crystal's structure and ground state.", "The gap in r²SCAN is typically 20 to 30% too narrow, by our tests."], "caution": "Some of these results are doubtful; see the notes after them.", "structure": {"cell": {"a": 6.979, "b": 6.316, "c": 5.451}, "sites": [["Ca", "4b", 0.2477, 0.1837, 0], ["Zn", "2a", 0, 0.3357, 0.4855], ["Mo", "2a", 0, 0.661, 0.9794], ["N", "2a", 0, 0.3984, 0.1231], ["N", "2a", 0, 0.6223, 0.6465], ["N", "4b", 0.2296, 0.8106, 0.0518]], "relaxed_in": "r²SCAN", "starting_structure": "a calculated one from the Alexandria database"}, "values": {"infrared_active_lines": 35, "strongest_line_cm-1": 615, "its_intensity_km_per_mol": 2536, "total_intensity_km_per_mol": 8710, "highest_polar_longitudinal_frequency_cm-1": 900, "lines": [{"frequency_cm-1": 100, "symmetry": "A2", "relative_intensity": null, "raman_active": true, "kinetic_energy": "Zn 51%, Ca 20%, Mo 17%"}, {"frequency_cm-1": 115, "symmetry": "A1 (∥ c)", "relative_intensity": 0, "raman_active": true, "kinetic_energy": "Zn 50%, Ca 25%, N 16%"}, {"frequency_cm-1": 124, "symmetry": "A2", "relative_intensity": null, "raman_active": true, "kinetic_energy": "Ca 58%, Zn 26%"}, {"frequency_cm-1": 134, "symmetry": "B1 (∥ a)", "relative_intensity": 5, "raman_active": true, "kinetic_energy": "Zn 62%, Ca 26%"}, {"frequency_cm-1": 137, "symmetry": "A1 (∥ c)", "relative_intensity": 0, "raman_active": true, "kinetic_energy": "Mo 40%, Zn 33%"}, {"frequency_cm-1": 142, "symmetry": "B2 (∥ b)", "relative_intensity": 0, "raman_active": true, "kinetic_energy": "Zn 53%, Mo 27%"}, {"frequency_cm-1": 150, "symmetry": "A2", "relative_intensity": null, "raman_active": true, "kinetic_energy": "Ca 62%, Mo 17%"}, {"frequency_cm-1": 157, "symmetry": "B2 (∥ b)", "relative_intensity": 0, "raman_active": true, "kinetic_energy": "Ca 35%, Mo 29%, Zn 24%"}, {"frequency_cm-1": 165, "symmetry": "B1 (∥ a)", "relative_intensity": 3, "raman_active": true, "kinetic_energy": "Ca 75%"}, {"frequency_cm-1": 180, "symmetry": "A2", "relative_intensity": null, "raman_active": true, "kinetic_energy": "Ca 52%, Mo 27%"}, {"frequency_cm-1": 183, "symmetry": "B2 (∥ b)", "relative_intensity": 0, "raman_active": true, "kinetic_energy": "Zn 69%, Ca 16%"}, {"frequency_cm-1": 192, "symmetry": "A1 (∥ c)", "relative_intensity": 0, "raman_active": true, "kinetic_energy": "Zn 65%, Ca 26%"}, {"frequency_cm-1": 207, "symmetry": "B1 (∥ a)", "relative_intensity": 0, "raman_active": true, "kinetic_energy": "Ca 90%"}, {"frequency_cm-1": 218, "symmetry": "A1 (∥ c)", "relative_intensity": 15, "raman_active": true, "kinetic_energy": "Ca 51%, Mo 31%"}, {"frequency_cm-1": 225, "symmetry": "B1 (∥ a)", "relative_intensity": 11, "raman_active": true, "kinetic_energy": "Ca 48%, Mo 30%, N 20%"}, {"frequency_cm-1": 238, "symmetry": "B2 (∥ b)", "relative_intensity": 3, "raman_active": true, "kinetic_energy": "Ca 53%, Mo 24%"}, {"frequency_cm-1": 242, "symmetry": "A2", "relative_intensity": null, "raman_active": true, "kinetic_energy": "Ca 72%"}, {"frequency_cm-1": 265, "symmetry": "A1 (∥ c)", "relative_intensity": 8, "raman_active": true, "kinetic_energy": "Ca 55%, N 18%, Zn 16%"}, {"frequency_cm-1": 275, "symmetry": "B2 (∥ b)", "relative_intensity": 2, "raman_active": true, "kinetic_energy": "Ca 67%, N 16%"}, {"frequency_cm-1": 291, "symmetry": "B2 (∥ b)", "relative_intensity": 9, "raman_active": true, "kinetic_energy": "Ca 65%, Mo 21%"}, {"frequency_cm-1": 299, "symmetry": "A1 (∥ c)", "relative_intensity": 1, "raman_active": true, "kinetic_energy": "Ca 73%, Mo 18%"}, {"frequency_cm-1": 314, "symmetry": "A2", "relative_intensity": null, "raman_active": true, "kinetic_energy": "N 84%"}, {"frequency_cm-1": 341, "symmetry": "B1 (∥ a)", "relative_intensity": 0, "raman_active": true, "kinetic_energy": "N 92%"}, {"frequency_cm-1": 362, "symmetry": "B2 (∥ b)", "relative_intensity": 0, "raman_active": true, "kinetic_energy": "N 75%, Ca 17%"}, {"frequency_cm-1": 365, "symmetry": "A1 (∥ c)", "relative_intensity": 1, "raman_active": true, "kinetic_energy": "N 72%, Ca 18%"}, {"frequency_cm-1": 367, "symmetry": "A2", "relative_intensity": null, "raman_active": true, "kinetic_energy": "N 89%"}, {"frequency_cm-1": 384, "symmetry": "B1 (∥ a)", "relative_intensity": 0, "raman_active": true, "kinetic_energy": "N 87%"}, {"frequency_cm-1": 405, "symmetry": "A1 (∥ c)", "relative_intensity": 6, "raman_active": true, "kinetic_energy": "N 88%"}, {"frequency_cm-1": 438, "symmetry": "B2 (∥ b)", "relative_intensity": 12, "raman_active": true, "kinetic_energy": "N 87%"}, {"frequency_cm-1": 454, "symmetry": "A2", "relative_intensity": null, "raman_active": true, "kinetic_energy": "N 87%"}, {"frequency_cm-1": 464, "symmetry": "B2 (∥ b)", "relative_intensity": 11, "raman_active": true, "kinetic_energy": "N 84%"}, {"frequency_cm-1": 466, "symmetry": "B1 (∥ a)", "relative_intensity": 13, "raman_active": true, "kinetic_energy": "N 86%"}, {"frequency_cm-1": 478, "symmetry": "A1 (∥ c)", "relative_intensity": 7, "raman_active": true, "kinetic_energy": "N 92%"}, {"frequency_cm-1": 480, "symmetry": "B1 (∥ a)", "relative_intensity": 1, "raman_active": true, "kinetic_energy": "N 93%"}, {"frequency_cm-1": 493, "symmetry": "A2", "relative_intensity": null, "raman_active": true, "kinetic_energy": "N 94%"}, {"frequency_cm-1": 497, "symmetry": "A1 (∥ c)", "relative_intensity": 2, "raman_active": true, "kinetic_energy": "N 91%"}, {"frequency_cm-1": 512, "symmetry": "B2 (∥ b)", "relative_intensity": 2, "raman_active": true, "kinetic_energy": "N 94%"}, {"frequency_cm-1": 615, "symmetry": "B1 (∥ a)", "relative_intensity": 100, "raman_active": true, "kinetic_energy": "N 79%, Mo 20%", "motion": "stretches Mo–N"}, {"frequency_cm-1": 671, "symmetry": "A2", "relative_intensity": null, "raman_active": true, "kinetic_energy": "N 81%, Mo 19%", "motion": "stretches Mo–N"}, {"frequency_cm-1": 690, "symmetry": "A1 (∥ c)", "relative_intensity": 2, "raman_active": true, "kinetic_energy": "N 84%, Mo 16%", "motion": "stretches Mo–N"}, {"frequency_cm-1": 732, "symmetry": "A1 (∥ c)", "relative_intensity": 76, "raman_active": true, "kinetic_energy": "N 85%", "motion": "stretches Mo–N"}, {"frequency_cm-1": 736, "symmetry": "B2 (∥ b)", "relative_intensity": 32, "raman_active": true, "kinetic_energy": "N 88%", "motion": "stretches Mo–N"}, {"frequency_cm-1": 751, "symmetry": "B2 (∥ b)", "relative_intensity": 14, "raman_active": true, "kinetic_energy": "N 85%", "motion": "stretches Mo–N"}, {"frequency_cm-1": 874, "symmetry": "A1 (∥ c)", "relative_intensity": 1, "raman_active": true, "kinetic_energy": "N 99%", "motion": "stretches Mo–N"}, {"frequency_cm-1": 884, "symmetry": "B2 (∥ b)", "relative_intensity": 7, "raman_active": true, "kinetic_energy": "N 97%", "motion": "stretches Mo–N"}]}, "ground_state": {"method": "r²SCAN", "program": "dft", "energy_above_hull_meV_per_atom": 41, "magnetic_order": "none"}, "notes_on_the_results": {"notes": ["The Born charges, as means over directions and each element's atoms, are 2.37 for Ca, 2.24 for Zn, 3.44 for Mo and −2.60 for N. A line's dipole needn't follow from the mean Born charges, since their principal values run from 1.35 to 3.06 for Zn, from 2.44 to 4.05 for Mo and from −4.64 to −1.23 for N.", "In this method a strain lowers the structure's energy, so it is mechanically unstable, and these values are for it undistorted."]}, "run_times": {"this_property": ["r²SCAN DFPT Γ-point phonons, permittivity and Born charges with their ground state (16 atoms, 72 k-points, further k-points of its own for the field's response): 73 s on 16 vCPUs (Intel Xeon)."]}}